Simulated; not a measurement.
{"formula": "Li2InRhO4", "space_group": "P2/m", "property": "Bader charges", "method": {"name": "r²SCAN, with Bader's analysis of the density", "program": "our DFT code", "known_error": "In our tests on over 100 crystals, our DFT code's and VASP's mean charges of an element differed by 0.01 e in the median, and by about 0.3 e at most, in perchlorates, where our DFT code's match a calculation with all the electrons."}, "notes": ["Sites are numbered by element in the order of the structure's list, and are given only where an element's atoms differ by 0.05 e or more.", "A Bader charge is not an oxidation state: in a salt it's usually smaller, and in an alloy it also counts how the atoms share the space.", "Our own script averages the atoms' charges, and gives any maximum of the density on a bond between two like atoms of a non-metal or metalloid to those atoms.", "The remaining notes are on the crystal's structure and ground state.", "The gap of an oxide of Zn, Cd, In or tetravalent Sn in r²SCAN is often half the real one."], "values": {"mean_charges_e": {"Li": 0.91, "In": 1.89, "Rh": 1.26, "O": -1.24}, "charges_of_unlike_sites_e": {"O1": -1.29, "O2": -1.2}, "mean_basin_volumes_Å3": {"Li": 3.2, "In": 11.1, "Rh": 12.0, "O": 12.8}}, "structure": {"cell": {"a": 5.187, "b": 3.117, "c": 5.305, "beta": 109.64}, "sites": [["Li", "1a", 0, 0, 0], ["Li", "1f", 0, 0.5, 0.5], ["In", "1e", 0.5, 0.5, 0], ["Rh", "1g", 0.5, 0, 0.5], ["O", "2m", 0.2581, 0, 0.7463], ["O", "2n", 0.2684, 0.5, 0.2735]], "relaxed_in": "r²SCAN", "starting_structure": "a calculated one from the Alexandria database"}, "ground_state": {"method": "r²SCAN", "program": "our DFT code", "energy_above_hull_meV_per_atom": 24, "magnetic_order": "none"}, "run_times": {"this_property": ["Our DFT code, r²SCAN single point with Bader charges (8 atoms, 432 k-points): 18 s on 4 vCPUs (Intel Xeon)."]}}